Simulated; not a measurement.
{"formula": "La3YFe4O12", "space_group": "Pm", "property": "magnetic ordering temperature, exchange couplings and magnons", "method": {"name": "r²SCAN linear response, with a classical Monte Carlo", "program": "The DFT code and UppASD 6.0.2", "known_error": "On insulators it came within a fifth of the measured ordering temperature for 10 of 16 in our first test, but within a quarter for only 3 of 11 in a second, where it gave 0.5 to 5 times the measured one."}, "notes": ["The spins are turned slightly, with all the electrons free to relax, and the energy is mapped on E = −Σ J e·e over pairs of unit vectors, so a positive J favours parallel spins.", "The magnons are from linear spin-wave theory without anisotropy.", "The response is on a k-mesh of 72 points, with 212 empty bands and a smearing of 0.05 eV.", "The response leaves out the U with which the crystal was relaxed.", "The Curie–Weiss temperature is much rougher than an ordering temperature, and can have the wrong sign where couplings compete.", "A coupling's neighbours are the number of such pairs that an atom of its first site has, on average.", "With the same couplings, quantum spins S would have mean-field and Curie–Weiss temperatures (S + 1)/S times as large as these classical ones.", "For Cr, Mn, Fe and Ni, r²SCAN's couplings are about 1.1 to 1.7 times too strong (judging by Alaei et al., arXiv:2504.15764). Classical spins order too low, which partly hides that in the temperature.", "An element's sites are numbered as they come in the structure.", "The remaining notes are on the crystal's structure and ground state.", "In our tests on oxides, the gap in r²SCAN with a U missed measured ones by 0.5 eV on average, and was about as often too wide as too narrow.", "r²SCAN+U can choose the wrong magnetic order, or give one to a crystal that really has none."], "values": {"neel_temperature_K": 641, "mean_field_temperature_K": 876, "curie_weiss_temperature_K": -810, "model_keeps_the_order": true, "magnon_bandwidth_meV": 101, "fastest_magnon_speed_km_per_s": 36, "mean_spins_with_what_they_induce_μB": {"Fe1": 4.72, "Fe2": 4.71}, "chief_couplings": [{"pair": "Fe1–Fe1", "distance_Å": 3.84, "neighbours": 1, "spins": "opposed", "J_meV": -34.9}, {"pair": "Fe1–Fe1", "distance_Å": 3.98, "neighbours": 1, "spins": "opposed", "J_meV": -32.5}, {"pair": "Fe2–Fe2", "distance_Å": 3.86, "neighbours": 1, "spins": "opposed", "J_meV": -39.1}, {"pair": "Fe2–Fe2", "distance_Å": 3.96, "neighbours": 1, "spins": "opposed", "J_meV": -32.5}, {"pair": "Fe1–Fe2", "distance_Å": 3.88, "neighbours": 1, "spins": "opposed", "J_meV": -39.7}, {"pair": "Fe1–Fe2", "distance_Å": 3.94, "neighbours": 3, "spins": "opposed", "J_meV": -35.6}]}, "structure": {"cell": {"a": 5.491, "b": 7.82, "c": 5.6, "beta": 90.28}, "sites": [["La", "1a", 0, 0, 0], ["La", "1a", 0.482, 0, 0.4927], ["La", "1b", 0.5008, 0.5, 0.5758], ["Y", "1b", 0.9776, 0.5, 0.0934], ["Fe", "2c", 0.4905, 0.2543, 0.0345], ["Fe", "2c", 0.9941, 0.2531, 0.539], ["O", "1a", 0.5683, 0, 0.0482], ["O", "1a", 0.9138, 0, 0.5571], ["O", "1b", 0.0713, 0.5, 0.497], ["O", "1b", 0.3842, 0.5, 0.0163], ["O", "2c", 0.2043, 0.2092, 0.2464], ["O", "2c", 0.2879, 0.21, 0.741], ["O", "2c", 0.7092, 0.2965, 0.3187], ["O", "2c", 0.7917, 0.305, 0.8344]], "relaxed_in": "r²SCAN+U (U = 2.5 eV on Fe)", "starting_structure": "a guess, made by putting other elements into another crystal's structure, and relaxing or resizing it with learned potentials"}, "ground_state": {"method": "r²SCAN+U", "program": "dft", "energy_above_hull_meV_per_atom": 12, "magnetic_order": "antiferromagnetic"}, "notes_on_the_results": {"notes": ["In this calculation it is an insulator.", "All of one atom's couplings add up to: Fe1 +224, Fe2 +229 meV. In such a sum each counts as positive where it favours this order. The model fades them out between 7 and 14 Å, and each sum is of the faded ones, though the chief couplings are given whole. In the model, parallel spins lie 218 meV per spin above this order, with the structure held.", "In the model this order is stable against every small turn, so no spiral, canting or other order lies lower."]}, "run_times": {"this_property": ["r²SCAN single point (20 atoms, 72 k-points, spin-polarised, light settings): 20 s on 16 vCPUs (AMD EPYC).", "r²SCAN single point with exchange couplings (20 atoms, 72 k-points, spin-polarised): 7.4 min on 16 vCPUs (AMD EPYC).", "UppASD, classical Heisenberg Monte Carlo temperature scan with the model's ground state and spin waves (4 spins and 358 couplings per cell, supercells of some thousands of spins): 27 s on 16 vCPUs (AMD EPYC).", "Together these used 2.2 vCPU-hours."]}}